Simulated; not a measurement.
{"material": "amorphous Ta₈₆Ge₁₄ oxide", "family": "optical oxide films and glasses", "design": {"base": "Ta", "second": "Ge", "second_percent": 14, "third": null, "third_percent": 0, "fourth": null, "fourth_percent": 0}, "nominal_atomic_percent": {"Ge": 4.08, "O": 70.85, "Ta": 25.07}, "method": "One cell of this glass, which learned potentials quenched from the melt and DFT then relaxed. One cell's values scatter about the glass's. Springs kept the hot anions from pairing. So fast a quench leaves more disorder than a real glass has, and the composition may really crystallise or unmix. VASP then calculated the cells in r²SCAN+rVV10 at one k-point, without spin. A cell counts as relaxed if no force is over 0.15 eV/Å. A learned potential proposes how the ions follow a strain or a field, and directions in which it slides are pinned. That can leave one cell's modulus a fifth too high. The moduli are Voigt's averages, an upper bound. Neighbours are counted within 1.32 times the cation's usual distance to its three nearest anions, and their means are over the cations. The mean bond length averages each kind of bond's median. The formation energy is from the elements' crystals and molecules, whose runs had their own cutoff and k-meshes, with no correction. The electrons' responses are plain r²SCAN's. The spectrum is of independent electrons on a finer mesh, with the empty bands raised by HSE06's shift. Tauc's line is fitted where α is 30,000 to 200,000 per cm, and no gap is given where it ends well below the cells' lowest transitions. The index is at 633 nm, from ε∞ in a finite field, with that spectrum's dispersion.", "check_against_measurements": {"summary": "Against measurements on dense films and bulk glasses of oxides and oxynitrides, this method's mean error, and its root-mean-square error in a change, were: density 1% low and 5% (45 cases); Young's modulus 18% low and 21% (29 cases); index 1% high and 3% (34 cases); dielectric constant κ 3% low and 37% (76 cases); Tauc gap 13% low and 23% (31 cases, and 1 with no value). Over amorphous materials of all sorts, they were 1% high and 2% for 50 bond lengths, and 1% high and 13% for 53 coordination numbers. No formation energy or thermal conductivity was compared.", "properties": {"density": {"bar": "met", "least_change_taken_as_resolved": "12%"}, "Young's modulus": {"bar": "missed, with an error in a change of 21% (23% among films), against a bar of 11% and 64% for predicting no change", "least_change_taken_as_resolved": "26%"}, "refractive index": {"bar": "missed, with an error in a change of 4.1% among films, against a bar of 3.5% and 19% for predicting no change", "least_change_taken_as_resolved": "7%"}, "dielectric constant κ": {"bar": "missed, with an error in a change of 37% (45% among films), against a bar of 15% and 90% for predicting no change", "least_change_taken_as_resolved": "57%"}, "Tauc gap": {"bar": "missed, with an error in a change of 23%, against a bar of 9% and 39% for predicting no change", "least_change_taken_as_resolved": "26%"}, "mean bond length": {"bar": "missed, with an error in a change of 2.7% among films, against a bar of 2% and 22% for predicting no change", "least_change_taken_as_resolved": "4%"}, "mean coordination number": {"bar": "missed, with an error in a change of 13% (15% among films), against a bar of 10% and 69% for predicting no change", "least_change_taken_as_resolved": "17%"}}}, "atoms_in_the_cell": {"Ge": 4, "O": 73, "Ta": 26}, "density_g_per_cm3": 6.762, "youngs_modulus_gpa": 87.882, "mean_coordination": 5.433, "mean_bond_length_angstrom": 1.924, "formation_energy_ev_per_atom": -2.874, "static_dielectric_constant": 15.702, "refractive_index": 2.008, "tauc_gap_ev": 4.89, "bulk_modulus_gpa": 55.139, "shear_modulus_gpa": 35.598, "electronic_dielectric_constant": 3.875, "hse06_gap_between_levels_at_gamma_ev": 4.84, "failures": [], "structure_from_the_learned_potential": {"cubic_cell_side_angstrom": 11.606, "positions_angstrom": {"Ge": [[9.065, 9.912, 7.235], [1.189, 6.65, 8.773], [8.095, 4.059, 1.027], [9.96, 3.406, 7.062]], "O": [[8.679, 11.451, 6.519], [11.222, 7.831, 1.329], [6.646, 4.262, 9.26], [9.781, 10.325, 3.762], [3.762, 1.265, 2.174], [5.874, 11.367, 6.107], [8.367, 7.982, 2.759], [5.148, 5.957, 11.246], [3.968, 0.986, 8.521], [5.241, 8.523, 6.515], [7.734, 5.532, 1.924], [6.527, 9.892, 3.91], [1.434, 5.093, 7.752], [2.174, 1.304, 6.29], [10.466, 2.239, 4.258], [8.687, 2.569, 6.162], [5.503, 7.617, 9.045], [5.339, 10.243, 8.95], [2.734, 7.406, 8.199], [1.018, 0.459, 8.875], [8.622, 2.861, 2.19], [9.255, 3.579, 8.619], [3.324, 6.246, 5.416], [0.859, 10.722, 11.26], [7.86, 4.38, 4.363], [6.86, 0.961, 8.34], [3.329, 10.368, 1.855], [3.766, 11.214, 4.614], [11.338, 2.383, 6.922], [4.159, 11.422, 11.221], [0.588, 8.074, 9.802], [0.848, 6.168, 5.22], [0.048, 11.502, 5.561], [9.202, 10.237, 8.936], [3.887, 8.676, 4.167], [3.713, 3.553, 0.38], [7.671, 8.88, 7.016], [2.106, 8.464, 0.551], [8.806, 6.935, 5.52], [5.097, 1.978, 10.65], [7.156, 0.033, 10.775], [1.351, 3.544, 5.036], [6.597, 6.899, 4.639], [10.321, 4.96, 6.317], [3.228, 10.169, 7.169], [10.13, 0.407, 10.819], [10.289, 5.764, 9.786], [8.241, 10.516, 1.28], [9.258, 4.208, 11.343], [11.603, 2.845, 10.564], [6.139, 2.73, 6.687], [3.743, 3.887, 6.567], [1.395, 8.834, 5.536], [5.124, 8.562, 0.361], [11.071, 7.907, 4.122], [1.791, 6.88, 2.897], [5.799, 5.762, 6.984], [3.162, 9.353, 9.885], [10.345, 9.104, 6.312], [11.557, 5.155, 1.215], [6.6, 3.586, 0.345], [1.821, 1.425, 0.076], [8.128, 6.277, 7.93], [1.137, 10.277, 3.344], [1.163, 5.569, 10.243], [7.504, 8.957, 10.698], [11.462, 7.105, 7.609], [1.419, 1.286, 3.572], [10.138, 9.393, 11.386], [7.694, 6.309, 10.753], [4.174, 4.086, 9.172], [7.426, 1.301, 4.403], [10.041, 5.739, 3.483]], "Ta": [[8.622, 2.668, 4.074], [8.716, 10.462, 10.777], [7.205, 1.084, 6.466], [5.679, 0.33, 9.676], [5.147, 4.142, 10.838], [6.262, 7.532, 10.733], [2.406, 7.608, 4.538], [0.485, 1.812, 5.193], [2.664, 11.533, 3.182], [11.29, 4.664, 10.991], [11.53, 6.57, 2.578], [8.211, 9.787, 2.927], [7.039, 7.173, 6.495], [8.475, 5.184, 9.395], [0.361, 8.896, 11.404], [8.126, 6.165, 3.661], [4.065, 8.79, 8.337], [0.288, 0.888, 10.567], [3.583, 9.571, 0.168], [11.477, 9.844, 4.705], [5.115, 9.898, 5.15], [2.183, 4.817, 6.107], [3.628, 1.644, 0.368], [2.542, 0.258, 7.709], [5.312, 4.096, 7.638], [10.759, 6.781, 5.95]]}}, "structure_relaxed_by_dft": {"cubic_cell_side_angstrom": 11.481, "positions_angstrom": {"Ge": [[8.98, 9.766, 7.328], [1.179, 6.581, 8.708], [8.006, 4.039, 1.056], [9.942, 3.322, 7.015]], "O": [[8.721, 11.372, 6.715], [11.027, 7.35, 1.222], [6.547, 4.181, 9.224], [9.678, 10.235, 3.842], [3.862, 1.219, 2.136], [5.902, 11.256, 6.136], [8.241, 7.941, 2.814], [5.093, 6.051, 11.246], [4.026, 1.089, 8.359], [5.127, 8.322, 6.503], [7.756, 5.554, 1.891], [6.439, 9.783, 4.019], [1.525, 5.068, 7.675], [2.148, 1.077, 6.256], [10.46, 2.259, 4.187], [8.674, 2.536, 6.081], [5.816, 7.522, 8.666], [5.385, 10.228, 8.824], [2.767, 7.431, 8.384], [1.026, 0.552, 8.809], [8.573, 2.778, 2.117], [9.164, 3.415, 8.55], [3.286, 6.23, 5.378], [0.964, 10.441, 11.081], [7.746, 4.286, 4.276], [6.886, 1.111, 8.331], [3.14, 10.244, 1.5], [3.812, 11.18, 4.451], [11.367, 2.379, 6.845], [4.068, 11.441, 10.957], [0.253, 7.929, 9.642], [0.814, 5.974, 4.926], [0.013, 11.381, 5.504], [8.992, 9.891, 9.08], [3.851, 8.638, 4.103], [3.574, 3.607, 0.417], [7.565, 8.829, 6.933], [1.992, 8.225, 0.282], [8.678, 6.882, 5.507], [5.039, 2.108, 10.549], [7.092, 0.179, 10.77], [1.505, 3.436, 4.868], [6.457, 6.781, 4.663], [10.233, 4.871, 6.27], [3.519, 10.058, 6.844], [10.022, 0.367, 10.758], [10.24, 5.62, 9.632], [8.067, 10.618, 1.435], [9.156, 4.178, 11.225], [0.043, 2.802, 10.415], [6.124, 2.682, 6.552], [3.684, 3.733, 6.501], [1.362, 8.645, 5.625], [4.369, 8.57, 10.504], [10.955, 7.82, 4.035], [1.817, 6.867, 2.763], [5.69, 5.579, 6.886], [2.742, 10.006, 9.155], [10.252, 8.99, 6.349], [0.023, 4.81, 1.347], [6.453, 3.668, 0.45], [1.742, 1.332, 0.238], [8.055, 6.11, 7.816], [1.237, 9.975, 3.4], [1.193, 5.542, 10.223], [7.19, 8.955, 11.043], [11.45, 6.977, 7.408], [1.426, 1.144, 3.434], [9.979, 9.412, 0.178], [7.64, 6.35, 10.513], [4.052, 4.202, 9.117], [7.496, 1.157, 4.36], [9.941, 5.628, 3.63]], "Ta": [[8.608, 2.609, 4.011], [8.535, 10.392, 10.902], [7.23, 1.085, 6.42], [5.665, 0.464, 9.583], [5.016, 4.206, 10.771], [6.152, 7.489, 10.509], [2.366, 7.581, 4.444], [0.607, 1.747, 5.122], [2.665, 11.292, 3.019], [11.212, 4.572, 10.936], [11.475, 6.271, 2.65], [8.078, 9.752, 3.033], [6.89, 7.093, 6.543], [8.415, 5.048, 9.3], [0.167, 8.592, 11.328], [7.991, 6.126, 3.694], [4.166, 8.754, 8.298], [0.3, 0.858, 10.485], [2.981, 9.738, 11.143], [11.341, 9.696, 4.752], [4.972, 9.849, 5.24], [2.209, 4.757, 5.998], [3.576, 1.689, 0.396], [2.637, 0.112, 7.739], [5.234, 3.965, 7.591], [10.633, 6.663, 5.797]]}}, "run_times": ["melt and quench on the learned potential PET-MAD-S 1.6 (with VASP's single points, to correct its pressure), 6 runs (96 to 103 atoms): 6,689 to 8,883 s each on 4 vCPUs (AMD EPYC).", "r²SCAN+rVV10 relaxation in VASP, 6 runs (96 to 103 atoms): 1,375 to 3,792 s each on 16 vCPUs (AMD EPYC).", "r²SCAN response to a field in VASP, 4 runs (96 to 103 atoms): 1,722 to 3,250 s each on 16 vCPUs (AMD EPYC, Intel Xeon).", "r²SCAN response to a field in VASP (again, by damped steps, as the Born charges had missed their sum rule), 2 runs (96 to 103 atoms): 1,772 to 4,249 s each on 16 vCPUs (AMD EPYC, Intel Xeon).", "r²SCAN+rVV10 force constants in VASP, 4 runs (96 to 103 atoms): 1,149 to 1,497 s each on 16 vCPUs (AMD EPYC, Intel Xeon).", "r²SCAN+rVV10 elastic constants in VASP, 6 runs (96 to 103 atoms): 1,519 to 2,651 s each on 16 vCPUs (AMD EPYC, Intel Xeon).", "HSE06 levels in VASP, 4 runs (96 to 103 atoms): 270 to 403 s each on 16 vCPUs (AMD EPYC, Intel Xeon).", "r²SCAN optical spectrum in VASP, 4 runs (96 to 103 atoms): 629 to 1,056 s each on 16 vCPUs (AMD EPYC, Intel Xeon)."]}